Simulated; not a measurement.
{"formula": "Ca5Al6O14", "space_group": "Cmc2_1", "property": "Seebeck coefficient against doping and temperature", "of": {"carriers": "holes"}, "method": {"name": "Boltzmann equation at a constant relaxation time, on r²SCAN's bands with spin–orbit coupling", "program": "The DFT code and BoltzTraP2 26.3.1", "known_error": "In our only tests with gaps over 1 eV in r²SCAN, on three oxides and TiCoSb, whose gaps reach 2.2 eV, it fell short of all 14 measured coefficients, typically by a third. Our checks add no k-points between the lines that a note describes, so a value can occasionally be off by several times what they show, above all where many bands cross near an edge, as in a supercell."}, "notes": ["Each mass is that of one parabolic band with as many holes and the same conductivity or Seebeck coefficient.", "The values without an axis are for grains of all orientations side by side.", "While one sign of carrier conducts, the coefficient depends on how the relaxation time changes with energy, and not on its length. The second set of values has scattering in proportion to the density of states, which in doped crystals missed measurements by more, nearly always falling short, and sometimes had the wrong sign.", "Doping only moves the Fermi level in the static crystal's bands, which is crude at 10²¹ per cm³. Phonon drag and polarons are left out, and whether the crystal can be so doped or so heated isn't calculated.", "The remaining notes are on the crystal's structure and ground state.", "The gap in r²SCAN is typically 20 to 30% too narrow, by our tests."], "caution": "Some of these results are doubtful; see the notes after them.", "values": {"net_doping_per_cm3": [1e+18, 1e+19, 1e+20, 1e+21], "seebeck_coefficient_microvolt_per_K": {"300 K": [756, 558, 360, 162], "600 K": [829, 631, 433, 237], "900 K": [867, 669, 470, 273]}, "seebeck_coefficient_with_scattering_by_density_of_states_microvolt_per_K": {"300 K": [732, 534, 335, 136], "600 K": [811, 612, 414, 219], "900 K": [860, 661, 463, 267]}, "seebeck_coefficient_by_axis_microvolt_per_K": {"a": {"300 K": [797, 598, 400, 207], "600 K": [871, 672, 474, 278], "900 K": [904, 706, 507, 309]}, "b": {"300 K": [741, 543, 344, 141], "600 K": [804, 605, 407, 209], "900 K": [842, 644, 446, 248]}, "c": {"300 K": [768, 570, 372, 178], "600 K": [844, 645, 447, 251], "900 K": [875, 677, 478, 280]}}, "conductivity_over_relaxation_time_1e18_per_ohm_m_s": {"300 K": [0.0018, 0.018, 0.18, 1.5], "600 K": [0.00098, 0.0098, 0.097, 0.9], "900 K": [0.00071, 0.0071, 0.071, 0.67]}, "conductivity_over_relaxation_time_by_axis_1e18_per_ohm_m_s": {"a": {"300 K": [0.0006, 0.006, 0.06, 0.56], "600 K": [0.00046, 0.0046, 0.046, 0.45], "900 K": [0.0004, 0.004, 0.04, 0.39]}, "b": {"300 K": [0.003, 0.03, 0.29, 2.4], "600 K": [0.0014, 0.014, 0.13, 1.2], "900 K": [0.00087, 0.0087, 0.087, 0.8]}, "c": {"300 K": [0.0018, 0.018, 0.18, 1.6], "600 K": [0.0011, 0.011, 0.11, 1.1], "900 K": [0.00086, 0.0086, 0.085, 0.82]}}, "fermi_level_below_the_valence_band_top_eV": {"300 K": [-0.19, -0.13, -0.07, 0.0], "600 K": [-0.42, -0.3, -0.18, -0.06], "900 K": [-0.67, -0.49, -0.31, -0.13]}, "conductivity_mass_in_electron_masses": {"300 K": [16, 16, 16, 19], "600 K": [29, 29, 29, 31], "900 K": [40, 40, 40, 42]}, "seebeck_mass_in_electron_masses": {"300 K": [7.7, 7.7, 7.6, 6.8], "600 K": [6.7, 6.7, 6.7, 6.6], "900 K": [6.0, 6.0, 6.0, 5.9]}, "highest_power_factor_over_relaxation_time_1e10_W_per_m_K2_s": {"300 K": 4.1, "600 K": 5.0, "900 K": 5.0}, "doping_at_that_power_factor_per_cm3": {"300 K": 7e+20, "600 K": 1e+21, "900 K": 1e+21}, "seebeck_coefficient_at_that_power_factor_microvolt_per_K": {"300 K": 194, "600 K": 237, "900 K": 273}, "gap_of_these_bands_eV": 4.99}, "structure": {"cell": {"a": 11.265, "b": 10.978, "c": 10.284}, "sites": [["Ca", "4a", 0, 0.0246, 0], ["Ca", "8b", 0.1417, 0.3182, 0.0423], ["Ca", "8b", 0.1586, 0.3936, 0.4917], ["Al", "4a", 0, 0.201, 0.3018], ["Al", "4a", 0, 0.4988, 0.7784], ["Al", "8b", 0.1434, 0.1459, 0.7325], ["Al", "8b", 0.2442, 0.0985, 0.2657], ["O", "4a", 0, 0.1272, 0.6737], ["O", "4a", 0, 0.1987, 0.1328], ["O", "4a", 0, 0.3544, 0.3527], ["O", "4a", 0, 0.4929, 0.1093], ["O", "8b", 0.1271, 0.4358, 0.8562], ["O", "8b", 0.1263, 0.1317, 0.3702], ["O", "8b", 0.1593, 0.1488, 0.9015], ["O", "8b", 0.2152, 0.2766, 0.6656], ["O", "8b", 0.2261, 0.0249, 0.6565]], "relaxed_in": "r²SCAN", "starting_structure": "a measured one from the Crystallography Open Database"}, "ground_state": {"method": "r²SCAN", "program": "dft", "energy_above_hull_meV_per_atom": 0, "magnetic_order": "none"}, "notes_on_the_results": {"notes": ["The holes are so heavy that they may hop rather than move in bands, which the calculation assumes.", "The bands have a gap of 4.99 eV, against a gap of 4.99 eV without spin–orbit coupling.", "Within 0.3 eV of their top, the valence bands have maxima at the zone-boundary point k = (1, 0, 0) (one valley), at the zone-boundary point k = (1, 0, 0.5) (one valley, 0.04 eV lower), at the zone-boundary point k = (0.5, 0.5, 0) (one valley, 0.05 eV lower), at a point near k = (0.65, 0.02, 0.19) (2 valleys, 0.07 eV lower) and further off at other points. Here k is in the reciprocal axes of the conventional cell. Valleys with a barrier of under 15 meV between them count as one. Where two bands cross, the interpolation can make the crossing look like a valley.", "The sums count the calculated bands' states within 1.2 eV of the band edges, with BoltzTraP2's limit on the Fermi function's argument (fd._FD_XMAX) set to 60. For the second set, our script finds the mean squared velocity at each energy in bins of 0.005 meV, on up to eight randomly shifted k-meshes.", "BoltzTraP2 interpolated the bands from 198 k-points that symmetry leaves distinct, and misses further points near the edges by about 2 meV. The crystal's lattice planes lie up to 10.3 Å apart, so each k-point near a band edge was put on a line of 12 across the zone, at right angles to those planes. As a check, the sums were repeated with lines of half as many, and with a Fourier series that is smoother from one line to the next, each time with other random shifts. That changes the given tables of Seebeck coefficients and conductivities by 4% or less, with a coefficient's size taken as at least 86 μV/K and at most 500.", "The highest power factor is sought among the dopings of 10¹⁷ to 10²¹ per cm³ that give the coefficient the carriers' own sign, and leave the Fermi level within 0.5 eV of the gap. At 600 and 900 K it is still rising at one of those limits."]}, "run_times": {"this_property": ["r²SCAN+SOC single point with band energies, 4 runs (50 atoms, 16 k-points): from 2.0 min (bands at 28 k-points) to 11 min (bands at 130 k-points) on 16 vCPUs, summing to 20 min.", "BoltzTraP2, band interpolation and Boltzmann transport, 3 runs (50 atoms, 70 bands): from 48 s (142 irreducible k-points) to 54 s (198 irreducible k-points) on 4 vCPUs (AMD EPYC), summing to 2.5 min.", "BoltzTraP2, band interpolation and search for valleys (50 atoms, 70 bands, 74 irreducible k-points): 4 s on 4 vCPUs (AMD EPYC).", "Together these used 5.4 vCPU-hours."]}}